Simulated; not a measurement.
{"formula": "YPdSn3", "space_group": "I4mm", "property": "Mössbauer parameters", "of": {"nucleus": "119Sn"}, "method": {"name": "r²SCAN", "program": "dft", "known_error": "In our tests its isomer shifts missed 27 measured ones by 0.12 mm/s on average, and its splittings were typically a quarter off, and too large for tin(II)."}, "notes": ["The parameters are for atoms at rest. Velocities are for the γ ray of 23.87 keV. The splitting has the sign of eQVzz, for the excited level's tabulated quadrupole moment Q of −132 mb (Stone, IAEA, INDC(NDS)-0833, 2021). A site's number counts its element's sites in the structure's order.", "The isomer shift is against CaSnO₃ or SnO₂, from the density at the nucleus by a straight line that is fitted to the measured shifts of 27 sites. How well it ranks similar crystals hasn't been tested.", "Spin–orbit coupling is left out, which can move the gradients at and beside Sn. In our tests it moved some heavy elements' by next to nothing, and Bi's in Bi₂Se₃ by over half.", "The remaining notes are on the crystal's structure and ground state.", "r²SCAN puts grey tin, the reference for Sn, about 0.1 eV per atom too far below white tin, the metal (against the real difference in Mehl et al., arXiv:2010.07168). So a metal's formation energy can be about 0.1 eV too high for each Sn atom, as our fit to measured intermetallics also finds, with a wide scatter. That changes its energy above the hull only where elemental Sn is a competing phase."], "caution": "The crystal's structure or ground state is in some doubt; see the notes after the results.", "values": {"sites": {"Sn1": {"isomer_shift_mm_per_s": 1.98, "quadrupole_splitting_mm_per_s": 0.61, "Vzz_1e21_V_per_m2": -7.36, "asymmetry": 0, "Vzz_axis": "along c (towards a neighbouring Pd)"}, "Sn2": {"isomer_shift_mm_per_s": 2.22, "quadrupole_splitting_mm_per_s": -1.5, "Vzz_1e21_V_per_m2": 17.7, "asymmetry": 0.41, "Vzz_axis": "at right angles to c"}}, "mean_isomer_shift_mm_per_s": 2.14}, "structure": {"cell": {"a": 4.829, "c": 10.808}, "sites": [["Y", "2a", 0, 0, 0], ["Pd", "2a", 0, 0, 0.3148], ["Sn", "2a", 0, 0, 0.5511], ["Sn", "4b", 0, 0.5, 0.2205]], "relaxed_in": "r²SCAN", "starting_structure": "a guess, made by putting other elements into a known structure and scaling its cell"}, "ground_state": {"method": "r²SCAN", "program": "dft", "energy_above_hull_meV_per_atom": 199, "magnetic_order": "none"}, "notes_on_the_results": {"notes": ["By Löwdin's projections, Sn1's valence shell holds 1.42 s and 2.86 p electrons, of which the p orbital along the axis of Vzz holds 0.99 electrons, and the two across it 0.94 each on average; Sn2's valence shell holds 1.49 s and 2.67 p electrons, of which the p orbital along the axis of Vzz holds 0.73 electrons, and the two across it 0.97 each on average. These counts move charge from anions to cations, so they compare only between sites with like neighbours, and to about 0.03 electron. In our tests such counts followed large changes of a gradient, but not always those of about 10%. In a few test crystals an s electron was worth about +3.6 mm/s of shift, and a p electron −0.4.", "The remaining notes are on the crystal's structure and ground state.", "The crystal's relaxation moved far from the starting structure."]}, "run_times": {"this_property": ["r²SCAN single point with electric field gradients, 2 runs (5 atoms): 30 s (1,600 k-points) and 51 s (3,200 k-points) on 4 vCPUs (AMD EPYC).", "r²SCAN single point (5 atoms, 800 k-points): 20 s on 4 vCPUs (AMD EPYC).", "Together these used 6.7 vCPU-minutes."]}}